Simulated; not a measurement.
{"formula": "Rb3La2BiSe6", "space_group": "C2/m", "property": "Bader charges", "method": {"name": "r²SCAN+rVV10, with Bader's analysis of the density", "program": "our DFT code", "known_error": "In our tests on over 100 crystals, our DFT code's and VASP's mean charges of an element differed by 0.01 e in the median, and by about 0.3 e at most, in perchlorates, where our DFT code's match a calculation with all the electrons."}, "notes": ["A Bader charge is not an oxidation state: in a salt it's usually smaller, and in an alloy it also counts how the atoms share the space.", "Our own script averages the atoms' charges, and gives any maximum of the density on a bond between two like atoms of a non-metal or metalloid to those atoms.", "The values leave out spin–orbit coupling.", "The remaining notes are on the crystal's structure and ground state.", "Without spin–orbit coupling, the gap in r²SCAN+rVV10 of a compound of Pb, Bi or Po can be far wider than the real one, as it is in PbTe and Bi₂Te₃.", "With spin–orbit coupling a gap in r²SCAN+rVV10 is usually too narrow, so it needn't be nearer the real one than the gap without."], "values": {"mean_charges_e": {"Rb": 0.79, "La": 1.86, "Bi": 1.2, "Se": -1.21}, "mean_basin_volumes_Å3": {"Rb": 28.9, "La": 22.4, "Bi": 24.5, "Se": 39.9}}, "structure": {"cell": {"a": 7.604, "b": 13.17, "c": 8.296, "beta": 107.8}, "sites": [["Rb", "2a", 0, 0, 0], ["Rb", "4g", 0, 0.3336, 0], ["La", "4h", 0, 0.1667, 0.5], ["Bi", "2d", 0, 0.5, 0.5], ["Se", "4i", 0.2394, 0, 0.7052], ["Se", "8j", 0.2329, 0.3355, 0.7052]], "relaxed_in": "r²SCAN+rVV10", "starting_structure": "a calculated one from the Alexandria database"}, "ground_state": {"method": "r²SCAN+rVV10", "program": "our DFT code", "energy_above_hull_meV_per_atom": 2, "magnetic_order": "none"}, "run_times": {"this_property": ["Our DFT code, r²SCAN+rVV10 single point with Bader charges (12 atoms, 100 k-points): 20 s on 16 vCPUs (Intel Xeon)."]}}